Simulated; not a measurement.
{"formula": "InP", "space_group": "F-43m", "property": "relaxed structure and ground state", "method": {"name": "vdW-DF-cx", "program": "VASP 6.6.1", "in_general": "The crystal is relaxed with density functional theory in VASP, a plane-wave PAW code, using vdW-DF-cx, a nonlocal van der Waals functional, with spin. DFT starts from a learned potential's guess (PET-MAD or PET-OMat) where that lies near the starting structure, and from the starting structure too where the guess goes far. A few collinear magnetic orders are tried wherever a moment survives, and the relaxation keeps the starting symmetry unless such an order lowers it. All this is at 0 K, for perfectly ordered crystals, without zero-point energy, spin–orbit coupling or a Hubbard U. VASP gives the energies, forces and stresses, and our own optimiser moves the atoms and the cell, with the stress corrected for the finite cutoff."}, "values": {"volume_Å3_per_atom": 25.59, "density_g_per_cm3": 4.73, "formation_energy_eV_per_atom": -0.182, "band_gap_eV": 0.55, "least_direct_gap_eV": 0.55, "magnetic_order": "none"}, "structure": {"cell": {"a": 5.894}, "sites": [["In", "4a", 0, 0, 0], ["P", "4c", 0.25, 0.25, 0.25]], "relaxed_in": "vdW-DF-cx", "starting_structure": "a measured one from the Crystallography Open Database", "before_relaxation": {"space_group": "F-43m", "cell": {"a": 5.869}, "sites": [["In", "4a", 0, 0, 0], ["P", "4c", 0.25, 0.25, 0.25]]}}, "measured": ["Measured at an unlisted temperature: a = 5.869 Å (Wyckoff, Crystal Structures, volume 1, 1963; COD 9008852). The relaxed volume is 1.3% larger."], "notes_on_the_results": {"notes": ["Relaxed InP: space group F-43m, 2 atoms in the primitive cell, 25.59 Å³ per atom, 4.73 g/cm³", "Neighbours: In has 4 P at 2.55 Å [InP₄ tetrahedron]. P has 4 In at 2.55 Å.", "Formation energy: −0.182 eV per atom, from tetragonal In (space group I4/mmm) and black P (space group Cmce; measured enthalpies start from red P or else from white P, which lies higher).", "Magnetism: no moments survive from a start with parallel spins.", "Band gap (vdW-DF-cx): 0.55 eV, direct, at Γ."]}, "run_times": {"this_calculation": ["VASP, vdW-DF-cx single point, 2 runs (2 atoms): 10 s (5×5×5 k-mesh, spin-polarised, light settings) and 11 s (7×7×7 k-mesh) on 16 vCPUs (AMD EPYC).", "The learned potential PET-OMat, finite-difference Hessian to precondition DFT's relaxation (2 atoms): 11 s on 4 vCPUs (AMD EPYC).", "VASP, vdW-DF-cx relaxation (2 atoms, 6×6×6 k-mesh, 3 steps): 20 s on 16 vCPUs (AMD EPYC).", "VASP, vdW-DF-cx single point with band energies (2 atoms, 7×7×7 k-mesh, bands at 98 k-points): 23 s on 16 vCPUs (AMD EPYC).", "Together these used 18 vCPU-minutes."]}}